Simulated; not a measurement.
{"title": "an adsorbed WO₂F taking F from the terrace, and leaving as WO₂F₂, on W(110) with 9 F on the cell's terrace", "sort": "a metal adatom's uptake of a ligand, and its desorption", "process": "chemical etching, by neutral molecules or atoms in a vacuum, with no ions, light or solvent", "equation": "*WO₂F + *F → WO₂F₂(g)", "notation": "A star marks an atom or group that is bound to the metal, and (g) one molecule in the gas. The adatom is written with every ligand that touches it, whether or not that also touches the terrace.", "surface": "W(110), with one W adatom as *WO₂F, and 9 further F on the terrace in each cell (8.0 per nm²). A learned potential relaxed 240 arrangements, and DFT 3 of the lowest that have just those ligands on the adatom, a further F near it and a whole terrace. The lowest that kept those ligands and the terrace in DFT began the search for paths. But the energies count from a form that r²SCAN+rVV10 puts about 0.28 eV lower. It came from a later check, which compared the minima that DFT had already met with any new ones that a learned potential proposed and DFT relaxed, with the further F at any distance. Another may be lower still.", "series": [{"series": "A metal's adatom takes a ligand from the terrace and desorbs (the element that it takes: F; the atoms of that element that it already has: 1; its other ligands, which are O atoms: 2; the atoms of that element on the cell's terrace: 9)", "what_changes": "the metal and its face", "here": "W on W(110)"}, {"series": "A metal's adatom takes a ligand from the terrace and desorbs (the metal and its face: W on W(110); the element that it takes: F; its other ligands, which are O atoms: 2; the atoms of that element on the cell's terrace: 9)", "what_changes": "the atoms of that element that it already has", "here": 1}, {"series": "A metal's adatom takes a ligand from the terrace and desorbs (the metal and its face: W on W(110); the element that it takes: F; the atoms of that element that it already has: 1; the atoms of that element on the cell's terrace: 9)", "what_changes": "its other ligands, which are O atoms", "here": 2}, {"series": "A metal's adatom takes a ligand from the terrace and desorbs (the metal and its face: W on W(110); the element that it takes: F; the atoms of that element that it already has: 1; its other ligands, which are O atoms: 2)", "what_changes": "the atoms of that element on the cell's terrace", "here": 9}], "method": {"slab": "The slab was cut from the bulk crystal, with 4 atomic layers. The lowest 2 are held at the bulk's places. For this record DFT relaxed all but the 32 held atoms of the slab's 77 (W₆₅O₂F₁₀), in a periodic cell of 10.95 by 10.95 Å at 109° (1.13 nm²) that is 22.5 Å high.", "dft": "Plane-wave PAW DFT, with a cutoff of 570 eV (around which the plane waves fade out), a 3×3 mesh of k-points centred on Γ, Gaussian smearing of 0.2 eV and a dipole correction. Each gas is one molecule in a box, at the same cutoff. Structures were converged on r²SCAN+rVV10's own forces, to 0.03 eV/Å unless a doubt says otherwise, by our optimiser, in which a learned potential only chooses the next point. Each energy is then a single point with a search for lower electronic states, magnetic ones included. The values in rev-vdW-DF2 and RPBE are such single points on r²SCAN+rVV10's structures, and not those methods' own minima or saddles. RPBE has no dispersion term, so can put a state that dispersion binds, as it does a large adsorbed molecule, far too high.", "search": "Paths were searched with the potential PET-MAD (PET-MAD-S 1.6, learned from r²SCAN without spin), with D3(BJ) added. From 8 choices of reacting atoms it relaxed 383 poses with the bonds half made, tried to climb from 24 of them to saddles, and drove the bonds from 40 other starts, and found 48 paths, repeats included. The choices were of these sorts: with F pulled along the terrace; with F pulled off the terrace. 6 of the lowest paths were then tried in DFT. Each saddle has a negative curvature in DFT, and was followed down on both sides. A lower path, or another reaction altogether, may exist. Beside those counts, a second search from 58 new starts, with another learned potential, offered DFT three further paths. DFT's choice at that stage came from it. The path from those searches leaves out a move of over 1 Å on the terrace. So a learned potential tried 237 hops, turns and uptakes, in search of a whole route, with any minima that the terrace's symmetry or an exchange of like atoms relates taken as one. DFT sized 1 route, by a few steps of relaxation at new minima, and across the proposed modes of new saddles. The record gives the best that DFT then followed, with each saddle converged and followed down on both sides. Not every saddle's vibrations were calculated, and at those without, only a few directions were tested for a second negative curvature.", "zero_point_terms": "They are harmonic, from the vibrations of 9 atoms at and around the reacting bonds, with all the others held.", "warnings": "The optimiser's points go through the program's interface for dynamics, which can warn of a trajectory's energy whenever the search jumps to an unrelated structure. A real change of electronic state at a given structure shows against its single point, and is then listed as a doubt."}, "known_errors": ["This sort of step hasn't been checked against measurements. In a related check of 14 measured bonds of H, O, Cl and I atoms to metals, r²SCAN+rVV10 overbound by a mean 12% (28% in the four with a halogen), where RPBE erred by 5%.", "In 25 such steps whose site and path were searched again, from other seeds and harder, the barrier moved by a mean 0.09 eV (16%). It fell by 0.1 to 0.2 eV in four, and rose by 0.1 to 0.5 eV in six. ", "Energies are electronic ones, extrapolated to no smearing, with no zero-point, thermal or entropy terms and no spin–orbit coupling. They hold for this slab and coverage, and the slab's size wasn't varied for this case.", "The adatom stands for one that a step edge, an ion or earlier etching has supplied, and the cost of making it isn't included. Real metals often etch through a thicker reacted layer, or as dimers and trimers, which weren't calculated."], "reacting_bonds": {"mechanism_searched": "The adatom binds one more F, which may also stay bound to the terrace. The path ends at the adsorbed WO₂F₂, if that has a minimum, and the desorption is then given only as an energy.", "bonds_to_form": ["W65–F71"], "bonds_free_to_break_or_stay": ["W58–F71", "W62–F71"]}, "outcome": "5 saddles were found on the path. The step's largest rise is from the surface before the step to the products apart. The barrier's saddle is that of the approach across the terrace, with the new bond's atoms still 3.5 Å apart. At the path's end the new ligand is on 1 terrace atom.", "values": [{"quantity": "barrier", "definition": "The energy of saddle 5 less that of the surface before the step. It's the path's largest rise from a minimum to a later saddle. Each method takes its own largest such value, among the sound states that it calculated, so in RPBE it's from the surface before the step to saddle 1.", "eV": {"r²SCAN+rVV10": 0.34, "rev-vdW-DF2": 0.28, "RPBE": 0.08}, "agreement": "The slab's 2 methods with dispersion span 0.06 eV, or 18% of r²SCAN+rVV10's value.", "zero_point_term_to_add_eV": {"r²SCAN+rVV10": -0.01}}, {"quantity": "reverse barrier", "definition": "The energy of saddle 5 less that of the path's end. It's the largest such rise on the way back from the path's end, from a minimum that has the new bond, and before any clearly lower one that lacks it. Each method takes its own largest such value, among the sound states that it calculated, so in RPBE it's from the path's end to saddle 1.", "eV": {"r²SCAN+rVV10": 0.33, "rev-vdW-DF2": 0.29, "RPBE": 0.29}, "agreement": "The slab's 2 methods with dispersion span 0.04 eV, or 12% of r²SCAN+rVV10's value.", "zero_point_term_to_add_eV": {"r²SCAN+rVV10": -0.02}}, {"quantity": "largest rise", "definition": "Each method's own largest rise from one state to a later one, between the reactants and the products, among the states that it calculated. In r²SCAN+rVV10 it's from the surface before the step to the products apart.", "eV": {"r²SCAN+rVV10": 4.38, "rev-vdW-DF2": 3.44, "RPBE": 1.86}, "agreement": "The slab's 2 methods with dispersion span 0.94 eV, or 21% of r²SCAN+rVV10's value.", "zero_point_term_to_add_eV": {"r²SCAN+rVV10": -0.01}}, {"quantity": "reaction energy", "definition": "The energy of the products apart less that of the surface before the step. It's negative where the step releases energy. The surface after is the lowest of 3 relaxed forms.", "eV": {"r²SCAN+rVV10": 4.38, "rev-vdW-DF2": 3.42, "RPBE": 1.66}, "agreement": "The slab's 2 methods with dispersion agree on the sign, and span 0.96 eV, or 22% of r²SCAN+rVV10's value. RPBE, without dispersion, has the same sign as r²SCAN+rVV10.", "zero_point_term_to_add_eV": {"r²SCAN+rVV10": -0.01}}, {"quantity": "reaction energy before anything leaves", "definition": "The energy of the path's end less that of the surface before the step. The path's end may not be the adsorbed product's lowest form.", "eV": {"r²SCAN+rVV10": 0.0, "rev-vdW-DF2": -0.02}, "zero_point_term_to_add_eV": {"r²SCAN+rVV10": 0.02}}, {"quantity": "desorption energy of what leaves", "definition": "The energy of the products apart less that of the path's end. It includes the surface's relaxation afterwards, and no barrier to it was searched for. The path's end may not be the adsorbed product's lowest form.", "eV": {"r²SCAN+rVV10": 4.38, "rev-vdW-DF2": 3.44, "RPBE": 1.86}, "agreement": "The slab's 2 methods with dispersion agree on the sign, and span 0.94 eV, or 21% of r²SCAN+rVV10's value. RPBE, without dispersion, has the same sign as r²SCAN+rVV10.", "zero_point_term_to_add_eV": {"r²SCAN+rVV10": -0.02}}], "rate_constants": {"about": "log₁₀ of rates in s⁻¹ over one saddle at one site, by harmonic transition-state theory. Each takes its method's energies, and r²SCAN+rVV10's quantum vibrations of the atoms that the zero-point terms cover, with those under 50 cm⁻¹ raised to that. The spread is that of the methods with dispersion. It isn't the whole error, since tunnelling, other paths, anharmonic motion and the other atoms' entropy are left out. None is given where a barrier is too low for the theory, or from a molecule that the method binds by under 3kT. They haven't been checked against measurements, and aren't rates of growth or etching.", "tables": [{"of": "From the surface before the step over saddle 5. The products lie above this saddle, so the whole step can be far slower.", "rates": [{"celsius": 25, "log10_per_second": {"r²SCAN+rVV10": 7.3, "rev-vdW-DF2": 8.3, "RPBE": null}, "spread_in_decades": 1.0}, {"celsius": 250, "log10_per_second": {"r²SCAN+rVV10": 9.8, "rev-vdW-DF2": 10.4, "RPBE": null}, "spread_in_decades": 0.6}, {"celsius": 600, "log10_per_second": {"r²SCAN+rVV10": 11.1, "rev-vdW-DF2": 11.4, "RPBE": null}, "spread_in_decades": 0.3}]}, {"of": "Backwards from the path's end over saddle 5. In RPBE another of the path's rises is larger, so there the step can be slower than this.", "rates": [{"celsius": 25, "log10_per_second": {"r²SCAN+rVV10": 7.8, "rev-vdW-DF2": 8.4, "RPBE": 10.2}, "spread_in_decades": 0.6}, {"celsius": 250, "log10_per_second": {"r²SCAN+rVV10": 10.2, "rev-vdW-DF2": 10.6, "RPBE": 11.6}, "spread_in_decades": 0.4}, {"celsius": 600, "log10_per_second": {"r²SCAN+rVV10": 11.5, "rev-vdW-DF2": 11.7, "RPBE": 12.3}, "spread_in_decades": 0.2}]}]}, "notes": ["In the surface after the step the other adsorbed F atoms are in the lowest arrangement that was relaxed for this record, so the energies to the gas include their rearranging.", "A separate search found no form of the adsorbed product that lies more than 0.05 eV below the path's end in r²SCAN+rVV10."], "states": {"about": "All of these are r²SCAN+rVV10's, unless a key names another method. An atom's number is its place in the cell, and a bonded neighbour is any atom within about 1.3 times the sum of the covalent radii, which at a saddle can be a mere contact. Energies count from the surface before the step, with any arriving gas far away. An imaginary wavenumber is from DFT's curvature along a direction that the optimiser's model gave, so its size is a lower limit. Where a molecule has no bound empty level, its LUMO is a state of its box. A d band's centre is taken from 10 eV below the Fermi level to 5 eV above. The dipole is the whole cell's, and is positive where its positive end is on top.", "in_order": [{"state": "the surface before the step", "is": "a minimum", "energy_eV": 0.0, "lengths_Å": {"W65–F71": 4.57, "W58–F71": 2.14, "W62–F71": 3.35}, "bonded_neighbours_Å": {"W58": "F71 2.14, 10 W at 2.52 to 3.18", "W62": "O67 2.07, 11 W at 2.55 to 3.18", "W65": "O66 1.80, O67 2.21, F68 1.88, W50 2.57, W61 2.58, W49 2.85, W62 3.13", "F71": "W57 2.11, W58 2.14"}, "bader_charges_e": {"W58": 0.31, "W62": 0.41, "W65": 1.46, "F71": -0.72}, "work_function_eV": 5.66, "d_band_centres_from_the_fermi_level_eV": {"W58": -0.34, "W62": -0.54, "W65": -0.48}, "dipole_e_Å": -0.35}, {"state": "the path's start", "is": "a minimum", "energy_eV": 0.0, "lengths_Å": {"W65–F71": 4.57, "W58–F71": 2.14, "W62–F71": 3.35}}, {"state": "saddle 1", "is": "a saddle", "energy_eV": 0.23, "lengths_Å": {"W65–F71": 4.51, "W58–F71": 2.13, "W62–F71": 3.18}, "angles_deg": {"W58–F71–W65": 104, "W62–F71–W65": 44}, "imaginary_wavenumber_per_cm": 33, "bonded_neighbours_Å": {"W58": "F71 2.13, 10 W at 2.57 to 3.15", "W62": "O67 2.11, 11 W at 2.57 to 3.16", "W65": "O66 1.83, O67 1.91, F68 1.86, W50 2.49, W61 2.83, W49 2.87, W62 3.11", "F71": "W57 2.11, W58 2.13"}, "bader_charges_e": {"W58": 0.32, "W62": 0.39, "W65": 1.71, "F71": -0.72}, "work_function_eV": 5.55, "dipole_e_Å": -0.29, "other_bonds_since_the_reactants": "W57–O67 parted"}, {"state": "intermediate 1", "is": "a minimum", "energy_eV": 0.23, "lengths_Å": {"W65–F71": 4.51, "W58–F71": 2.13, "W62–F71": 3.13}, "other_bonds_since_the_reactants": "W57–O67 parted"}, {"state": "saddle 2", "is": "a saddle", "energy_eV": 0.3, "lengths_Å": {"W65–F71": 4.49, "W58–F71": 2.14, "W62–F71": 3.03}, "angles_deg": {"W58–F71–W65": 111, "W62–F71–W65": 48}, "imaginary_wavenumber_per_cm": 93, "bonded_neighbours_Å": {"W58": "F71 2.14, 10 W at 2.56 to 3.16", "W62": "11 W at 2.56 to 3.34", "W65": "O66 1.81, O67 1.83, F68 1.85, W50 2.52, W49 2.89, W61 2.95, W62 3.34", "F71": "W57 2.12, W58 2.14"}, "bader_charges_e": {"W58": 0.31, "W62": 0.18, "W65": 1.81, "F71": -0.72}, "work_function_eV": 5.44, "other_bonds_since_the_reactants": "W57–O67 and W62–O67 parted"}, {"state": "intermediate 2", "is": "a minimum", "energy_eV": 0.15, "lengths_Å": {"W65–F71": 4.53, "W58–F71": 2.14, "W62–F71": 3.08}, "other_bonds_since_the_reactants": "W57–O67 and W62–O67 parted"}, {"state": "saddle 3", "is": "a saddle", "energy_eV": 0.18, "lengths_Å": {"W65–F71": 4.2, "W58–F71": 2.12, "W62–F71": 2.66}, "angles_deg": {"W58–F71–W65": 127, "W62–F71–W65": 56}, "imaginary_wavenumber_per_cm": 86, "bonded_neighbours_Å": {"W58": "F71 2.12, 10 W at 2.55 to 3.15", "W62": "10 W at 2.59 to 3.12", "W65": "O66 1.80, O67 1.82, F68 1.86, W50 2.59, W61 2.85, W49 2.86", "F71": "W58 2.12, W57 2.18"}, "bader_charges_e": {"W58": 0.29, "W62": 0.17, "W65": 1.8, "F71": -0.73}, "work_function_eV": 5.46, "dipole_e_Å": -0.23, "other_bonds_since_the_reactants": "W57–O67 and W62–O67 parted"}, {"state": "intermediate 3", "is": "a minimum", "energy_eV": 0.14, "lengths_Å": {"W65–F71": 3.97, "W58–F71": 2.13, "W62–F71": 2.31}, "other_bonds_since_the_reactants": "W57–O67 and W62–O67 parted"}, {"state": "saddle 4", "is": "a saddle", "energy_eV": 0.2, "lengths_Å": {"W65–F71": 3.93, "W58–F71": 2.11, "W62–F71": 2.19}, "angles_deg": {"W58–F71–W65": 140, "W62–F71–W65": 61}, "imaginary_wavenumber_per_cm": 96, "bonded_neighbours_Å": {"W58": "F71 2.11, 10 W at 2.56 to 3.15", "W62": "F71 2.19, 10 W at 2.63 to 3.13", "W65": "O66 1.80, O67 1.82, F68 1.86, W50 2.60, W61 2.86, W49 2.86", "F71": "W58 2.11, W62 2.19"}, "bader_charges_e": {"W58": 0.29, "W62": 0.32, "W65": 1.8, "F71": -0.72}, "work_function_eV": 5.47, "dipole_e_Å": -0.24, "other_bonds_since_the_reactants": "W57–O67, W57–F71 and W62–O67 parted"}, {"state": "intermediate 4", "is": "a minimum", "energy_eV": 0.16, "lengths_Å": {"W65–F71": 3.99, "W58–F71": 2.13, "W62–F71": 2.16}, "other_bonds_since_the_reactants": "W57–O67, W57–F71 and W62–O67 parted"}, {"state": "saddle 5", "is": "a saddle", "energy_eV": 0.34, "lengths_Å": {"W65–F71": 3.47, "W58–F71": 2.75, "W62–F71": 1.98}, "angles_deg": {"W58–F71–W65": 133, "W62–F71–W65": 73}, "imaginary_wavenumber_per_cm": 126, "bonded_neighbours_Å": {"W58": "10 W at 2.62 to 3.13", "W62": "F71 1.98, 11 W at 2.65 to 3.44", "W65": "O66 1.80, O67 1.82, F68 1.86, W50 2.60, W61 2.86, W49 2.86, W62 3.44", "F71": "W62 1.98"}, "bader_charges_e": {"W58": 0.1, "W62": 0.53, "W65": 1.82, "F71": -0.7}, "work_function_eV": 5.59, "dipole_e_Å": -0.31, "other_bonds_since_the_reactants": "W57–O67, W57–F71 and W62–O67 parted"}, {"state": "the path's end", "is": "a minimum", "energy_eV": 0.0, "lengths_Å": {"W65–F71": 2.17, "W58–F71": 3.73, "W62–F71": 2.09}, "bonded_neighbours_Å": {"W58": "10 W at 2.61 to 3.10", "W62": "F71 2.09, 11 W at 2.60 to 3.22", "W65": "O66 1.86, O67 1.86, F68 1.86, F71 2.17, W50 2.57, W61 2.83, W49 2.89, W62 3.18", "F71": "W62 2.09, W65 2.17"}, "bader_charges_e": {"W58": 0.05, "W62": 0.46, "W65": 1.94, "F71": -0.72}, "work_function_eV": 5.74, "dipole_e_Å": -0.41, "other_bonds_since_the_reactants": "W57–O67, W57–F71 and W62–O67 parted"}, {"state": "the surface after the step", "is": "a minimum", "bonded_neighbours_Å": {"W58": "F70 2.11, 10 W at 2.58 to 3.19", "W62": "F70 2.11, 10 W at 2.58 to 3.19"}, "bader_charges_e": {"W58": 0.27, "W62": 0.27}, "work_function_eV": 5.33, "dipole_e_Å": -0.14}, {"state": "the leaving gas", "is": "a molecule of WO₂F₂", "lengths_Å": {"W65–F71": 1.84}, "bonded_neighbours_Å": {"W65": "O67 1.70, O66 1.70, F71 1.84, F68 1.84", "F71": "W65 1.84"}, "bader_charges_e": {"W65": 2.97, "F71": -0.62}, "homo_lumo_gap_eV": {"r²SCAN+rVV10": 5.15}}]}, "structures": {"about": "Positions in Å of the reacting groups and the atoms that hold them, with the vacuum along +z. The minima and saddles are r²SCAN+rVV10's. The slab is periodic in its plane, so two bonded atoms may be printed a cell apart.", "the path's start": "W49 3.76 5.21 12.74; W50 2.67 7.73 12.59; W57 -1.72 5.21 12.75; W58 -2.89 7.73 12.61; W61 0.98 5.11 12.51; W62 -0.06 7.76 12.63; W65 1.90 6.32 14.60; O66 3.40 5.34 14.76; O67 -0.19 6.14 13.92; F68 1.18 7.22 16.08; F71 -2.65 6.37 14.25", "saddle 1": "W49 3.72 5.22 12.76; W50 2.73 7.78 12.55; W57 -1.81 5.17 12.60; W58 -2.83 7.69 12.64; W61 0.95 5.14 12.54; W62 -0.01 7.73 12.65; W65 2.08 6.62 14.66; O66 3.39 5.34 14.76; O67 0.23 6.38 14.25; F68 2.18 7.80 16.10; F71 -2.39 6.35 14.25", "saddle 2": "W49 3.73 5.21 12.73; W50 2.73 7.77 12.55; W57 -1.79 5.17 12.59; W58 -2.82 7.69 12.63; W61 0.92 5.17 12.60; W62 -0.02 7.75 12.58; W65 2.27 6.66 14.77; O66 3.43 5.27 14.77; O67 0.57 6.00 14.51; F68 2.54 7.94 16.08; F71 -2.19 6.44 14.24", "saddle 3": "W49 3.78 5.20 12.71; W50 2.69 7.72 12.60; W57 -1.76 5.17 12.59; W58 -2.82 7.72 12.60; W61 0.94 5.17 12.67; W62 0.00 7.75 12.55; W65 2.31 6.44 14.83; O66 3.67 5.27 14.77; O67 0.87 5.33 14.69; F68 2.34 7.74 16.17; F71 -1.83 6.68 14.16", "saddle 4": "W49 3.78 5.21 12.72; W50 2.67 7.72 12.61; W57 -1.77 5.14 12.54; W58 -2.81 7.72 12.60; W61 0.93 5.16 12.67; W62 -0.04 7.72 12.61; W65 2.29 6.43 14.84; O66 3.68 5.28 14.77; O67 0.87 5.29 14.70; F68 2.31 7.71 16.18; F71 -1.49 7.28 14.19", "saddle 5": "W49 3.78 5.22 12.71; W50 2.67 7.72 12.61; W57 -1.80 5.16 12.52; W58 -2.80 7.70 12.57; W61 0.90 5.18 12.67; W62 -0.06 7.71 12.67; W65 2.29 6.43 14.83; O66 3.68 5.28 14.77; O67 0.89 5.27 14.70; F68 2.34 7.70 16.18; F71 -0.82 7.91 14.48", "the path's end": "W49 3.77 5.26 12.82; W50 2.70 7.74 12.55; W57 -1.80 5.18 12.54; W58 -2.78 7.70 12.55; W61 0.90 5.15 12.64; W62 -0.06 7.72 12.71; W65 2.09 6.59 14.76; O66 3.52 5.41 14.78; O67 0.89 5.18 14.59; F68 2.55 7.79 16.11; F71 0.20 7.64 14.79"}, "run_times": ["search for an adatom's site with the learned potential PET-MAD and D3(BJ), 2 runs (77 atoms): 592 to 820 s each on 16 vCPUs (AMD EPYC).", "r²SCAN+rVV10 relaxation, with the learned potential PET-MAD choosing the steps, 15 runs (72 to 77 atoms): 94 to 723 s each on 16 vCPUs (AMD EPYC, AMD EPYC 9755, Intel Xeon).", "r²SCAN+rVV10 single point, with a search for lower electronic states, 27 runs (72 to 77 atoms): 574 to 2,075 s each on 16 vCPUs (AMD EPYC, AMD EPYC 9755, Intel Xeon, Intel Xeon 6975P-C).", "r²SCAN+rVV10 relaxations of a molecule in the DFT code, from several shapes and spins (5 atoms): 266 s on 8 vCPUs (AMD EPYC).", "starts for a second search with the learned potential PET-MAD and D3(BJ), 2 runs (77 atoms): 144 to 243 s each on 8 vCPUs (AMD EPYC, Intel Xeon).", "searches for saddles and their ends with a learned potential, and not DFT, 7 runs (77 atoms): 63 to 153 s each on one shared H100.", "single points on a second search's paths with the learned potential PET-MAD and D3(BJ), 2 runs (77 atoms): 53 to 91 s each on 4 vCPUs (Intel Xeon).", "search for the step's paths with the learned potential PET-MAD and D3(BJ), 2 runs (77 atoms): 1,451 to 1,483 s each on 16 vCPUs (AMD EPYC).", "r²SCAN+rVV10 search for saddles and their ends in the DFT code, with the learned potential PET-MAD choosing the steps, 2 runs (77 atoms): 6,305 to 8,830 s each on 16 vCPUs (AMD EPYC, AMD EPYC 9755).", "relaxations with the learned potential PET-MAD and D3(BJ) (72 atoms): 470 s on 8 vCPUs (AMD EPYC).", "r²SCAN+rVV10 relaxation of a molecule in the DFT code, with the learned potential PET-MAD choosing the steps, 2 runs (5 atoms): 19 to 47 s each on 8 vCPUs (AMD EPYC, Intel Xeon).", "r²SCAN+rVV10 single point of a molecule in the DFT code, with a search for lower electronic states, 2 runs (5 atoms): 35 to 59 s each on 8 vCPUs (AMD EPYC, Intel Xeon).", "rev-vdW-DF2 single point of a molecule in the DFT code, with a search for lower electronic states (5 atoms): 29 s on 8 vCPUs (Intel Xeon).", "RPBE single point of a molecule in the DFT code, with a search for lower electronic states (5 atoms): 15 s on 8 vCPUs (Intel Xeon).", "rev-vdW-DF2 single point, with a search for lower electronic states, 2 runs (77 atoms): 642 to 740 s each on 16 vCPUs (AMD EPYC 9755).", "RPBE single point, with a search for lower electronic states, 2 runs (77 atoms): 583 to 696 s each on 16 vCPUs (AMD EPYC 9755).", "rev-vdW-DF2 single points on 3 structures in the DFT code, with a search for lower electronic states (77 atoms): 1,916 s on 16 vCPUs (AMD EPYC 9755).", "RPBE single points on 3 structures in the DFT code, with a search for lower electronic states (77 atoms): 1,771 s on 16 vCPUs (AMD EPYC 9755).", "r²SCAN+rVV10 force constants by finite differences in the DFT code, 7 runs (72 to 77 atoms): 1,003 to 3,821 s each on 16 vCPUs (AMD EPYC, AMD EPYC 9755, Intel Xeon 6975P-C).", "r²SCAN+rVV10 force constants by finite differences in the DFT code (5 atoms): 156 s on 8 vCPUs (AMD EPYC).", "relaxations with a learned potential, and not DFT (77 atoms): 1 s on one shared H100.", "r²SCAN+rVV10 rough relaxation of a proposed saddle across its mode in the DFT code, with the learned potential PET-MAD choosing the steps, 5 runs (77 atoms): 143 to 459 s each on 16 vCPUs (AMD EPYC 9755, Intel Xeon 6975P-C).", "r²SCAN+rVV10 rough relaxation of a proposed minimum in the DFT code, with the learned potential PET-MAD choosing the steps, 4 runs (77 atoms): 170 to 309 s each on 16 vCPUs (AMD EPYC 9755, Intel Xeon 6975P-C).", "rev-vdW-DF2 single points on 7 structures in the DFT code, with a search for lower electronic states (77 atoms): 4,387 s on 16 vCPUs (AMD EPYC 9755).", "RPBE single points on 7 structures in the DFT code, with a search for lower electronic states (77 atoms): 4,192 s on 16 vCPUs (AMD EPYC 9755)."]}